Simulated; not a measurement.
{"title": "CH₃* + H* → CH₄(g), at two top atoms that face each other across a trough (Si–CH₃ and Si–H) on otherwise H-covered Si(110)", "sort": "recombinative desorption", "process": "epitaxy on Si from the vapour, or its doping, pretreatment or contamination", "equation": "CH₃* + H* → CH₄(g)", "surface": "H-covered Si(110): unreconstructed. Each dangling bond bears H, except at the reacting site. The site is two top atoms that face each other across a trough (Si and Si), of which the first bears CH₃ and the second H. In the equation, * marks a group on the surface.", "series": [{"series": "recombinative desorption, as the reaction changes (crystal: Si; face: (110); cover of the other sites: H; site: two top atoms that face each other across a trough)", "what_changes": "the reaction", "here": "CH₃* + H* → CH₄(g), at two top atoms that face each other across a trough (Si–CH₃ and Si–H)"}, {"series": "recombinative desorption, as the site changes (reaction: CH₃* + H* → CH₄(g); crystal: Si; face: (110); cover of the other sites: H)", "what_changes": "the site", "here": "at two top atoms that face each other across a trough (Si–CH₃ and Si–H)"}, {"series": "recombinative desorption, as the crystal changes (reaction: CH₃* + H* → CH₄(g); face: (110); cover of the other sites: H; site: two top atoms that face each other across a trough)", "what_changes": "the crystal", "here": "Si, at two top atoms that face each other across a trough (Si–CH₃ and Si–H)"}, {"series": "recombinative desorption, as the site's atoms change (reaction: CH₃* + H* → CH₄(g); crystal: Si; face: (110); cover of the other sites: H; site: two top atoms that face each other across a trough)", "what_changes": "the site's atoms", "here": "at two top atoms that face each other across a trough (Si–CH₃ and Si–H)"}], "method": {"slab": "The slab has 5 atomic layers, and was built at the bulk's r²SCAN+rVV10 lattice constants. Its lowest layer is held, as is the underside's ending of H. The top's reconstruction and cover were chosen, and weren't tested against others. For this record DFT relaxed all but the 24 held atoms of the slab's 87 (Si₆₀CH₂₆), in a periodic cell of 11.53 by 10.87 Å at 90° (1.25 nm²) that is 25 Å high.", "dft": "Plane-wave PAW DFT in our DFT code, with a cutoff of 510 eV (around which the plane waves fade out), a 2×2 mesh of k-points shifted from Γ by 0.5 and 0.5 of a step, Gaussian smearing of 0.02 eV and a dipole correction. Each gas is one molecule in a box, at the same cutoff. Structures were converged on r²SCAN+rVV10's own forces, to 0.03 eV/Å unless a doubt says otherwise, by our optimiser, in which a learned potential only chooses the next point. Each energy is then a single point with a search for lower electronic states, magnetic ones included. The values in HSE06-D3(BJ), rev-vdW-DF2 and RPBE are such single points on r²SCAN+rVV10's structures, and not those methods' own minima or saddles. RPBE has no dispersion term, so can put a state that dispersion binds, as it does a large adsorbed molecule, far too high.", "search": "Paths were searched with the potential PET-MAD (PET-MAD-S 1.6, learned from r²SCAN without spin), with D3(BJ) added. From 1 choice of reacting atoms it relaxed 95 poses with the bonds half made, tried to climb from 1 of them to saddles, and drove the bonds from 10 other starts, and found 11 paths, repeats included. One of the lowest paths was then tried in DFT. Each saddle has a negative curvature in DFT, and was followed down on both sides. A lower path, or another reaction altogether, may exist.", "clusters": "A value “on a cluster” is the slab's in HSE06-D3(BJ), plus the named method's less HSE06-D3(BJ)'s on CH20Si8, which is cut from each structure around the reacting atoms, with H on its 12 cut bonds. A gas is its own cluster. Those runs are our DFT code's, all-electron and scalar-relativistic, with the functionals in x2c-TZVPPall with added diffuse functions, and with no counterpoise correction. CCSD(T) is on restricted Hartree–Fock orbitals, with a frozen core and frozen natural orbitals, in x2c-TZVPPall, and MP2 adds the step to x2c-QZVPPall with diffuse functions, without extrapolating. Whatever the cluster leaves out, such as most of a molecule's binding by dispersion, stays the hybrid's. As a test of the cut, the change from r²SCAN+rVV10 to HSE06-D3(BJ) in the barrier differs by 0.03 eV between cluster and slab, or 1% of that value.", "zero_point_terms": "They are harmonic, from the vibrations of 17 atoms at and around the reacting bonds, with all the others held. Each is for r²SCAN+rVV10's own states, and needn't suit a method whose value is between others."}, "known_errors": ["This sort of step missed our check against measurements. Against 6 measured barriers to the desorption of H₂ from Si, Ge and diamond, and of HCl and HBr from Ge, with zero-point terms added and the lowest of our mechanisms for each, r²SCAN+rVV10 was off by 0.33 eV on average (15% of their mean size), and too high in 4. On the same structures the error was 0.34 eV (15%) in HSE06-D3(BJ), 0.43 eV (19%) in rev-vdW-DF2, 0.49 eV (21%) in RPBE. Of 8 differences over 0.3 eV between those cases, r²SCAN+rVV10 had the right sign in 8, and was off by 0.63 eV (39%) on average. Most of the references rest on desorption peaks with an assumed prefactor, and are uncertain by about 15%. The largest misses, on diamond, are each for one mechanism. ", "In 94 random steps of this kind, a second search with two to four times the tries found a path more than 0.1 eV lower, or one with no barrier, in 6, where barriers averaged 1.0 eV. Six slower ones hadn't ended, and neither search can find a mechanism that wasn't among its routes.", "On our structures, mostly of non-metals, VASP's single points repeated 133 of r²SCAN+rVV10's barriers to 0.008 eV on average (1% of their mean size), and 159 reaction energies to 0.012 eV (1%). A finer k-mesh moved such values by under 0.01 eV on average (under 1%), and by 0.17 eV at most.", "Energies are electronic ones, extrapolated to no smearing, with no zero-point, thermal or entropy terms and no spin–orbit coupling. They hold for this slab and coverage, and the slab's size wasn't varied for this case."], "reacting_bonds": {"site_and_mechanism": "the two groups join and leave", "bonds_to_form": ["C84–H83"], "bonds_to_break": ["Si5–C84", "Si8–H83"]}, "outcome": "One saddle was found on the path.", "values": [{"quantity": "barrier", "definition": "The energy of the saddle less that of the path's start.", "eV": {"r²SCAN+rVV10": 2.96, "CCSD(T) on a cluster": 3.31, "HSE06-D3(BJ)": 2.97, "rev-vdW-DF2": 2.77, "RPBE": 2.8, "ωB97M-V on a cluster": 3.26}, "agreement": "The slab's 3 methods with dispersion span 0.20 eV, or 7% of r²SCAN+rVV10's value.", "zero_point_term_to_add_eV": {"r²SCAN+rVV10": -0.12}}, {"quantity": "reverse barrier", "definition": "The energy of the saddle less that of the path's end.", "eV": {"r²SCAN+rVV10": 1.06, "CCSD(T) on a cluster": null, "HSE06-D3(BJ)": 1.05, "rev-vdW-DF2": 0.88, "RPBE": 1.22, "ωB97M-V on a cluster": null}, "agreement": "The slab's 3 methods with dispersion span 0.18 eV, or 17% of r²SCAN+rVV10's value.", "zero_point_term_to_add_eV": {"r²SCAN+rVV10": -0.12}}, {"quantity": "reaction energy", "definition": "The energy of the products apart less that of the surface before the step. It's negative where the step releases energy. The surface after is the lowest of 3 relaxed forms.", "eV": {"r²SCAN+rVV10": 1.96, "CCSD(T) on a cluster": null, "HSE06-D3(BJ)": 2.0, "rev-vdW-DF2": 1.95, "RPBE": 1.48, "ωB97M-V on a cluster": null}, "agreement": "The slab's 3 methods with dispersion agree on the sign, and span 0.05 eV, or 3% of r²SCAN+rVV10's value. RPBE, without dispersion, has the same sign as r²SCAN+rVV10.", "zero_point_term_to_add_eV": {"r²SCAN+rVV10": 0.0}}, {"quantity": "reaction energy before anything leaves", "definition": "The energy of the path's end less that of the surface before the step.", "eV": {"r²SCAN+rVV10": 1.86, "CCSD(T) on a cluster": null, "HSE06-D3(BJ)": 1.87, "rev-vdW-DF2": 1.84, "RPBE": 1.53, "ωB97M-V on a cluster": null}, "agreement": "The slab's 3 methods with dispersion agree on the sign, and span 0.03 eV, or 2% of r²SCAN+rVV10's value. RPBE, without dispersion, has the same sign as r²SCAN+rVV10.", "zero_point_term_to_add_eV": {"r²SCAN+rVV10": 0.01}}, {"quantity": "desorption energy of what leaves", "definition": "The energy of the products apart less that of the path's end. It includes the surface's relaxation afterwards, and no barrier to it was searched for.", "eV": {"r²SCAN+rVV10": 0.1, "CCSD(T) on a cluster": null, "HSE06-D3(BJ)": 0.13, "rev-vdW-DF2": 0.1, "RPBE": -0.05, "ωB97M-V on a cluster": null}, "agreement": "The slab's 3 methods with dispersion agree on the sign, and span 0.03 eV. RPBE, without dispersion, has the opposite sign to r²SCAN+rVV10.", "zero_point_term_to_add_eV": {"r²SCAN+rVV10": -0.01}}], "rate_constants": {"about": "log₁₀ of rates in s⁻¹ over one saddle at one site, by harmonic transition-state theory. Each takes its method's energies, and r²SCAN+rVV10's quantum vibrations of the atoms that the zero-point terms cover, with those under 50 cm⁻¹ raised to that. The spread is that of the methods with dispersion. It isn't the whole error, since tunnelling, other paths, anharmonic motion and the other atoms' entropy are left out. None is given where a barrier is too low for the theory, or from a molecule that the method binds by under 3kT. They haven't been checked against measurements, and aren't rates of growth or etching.", "tables": [{"of": "From the path's start over the saddle.", "rates": [{"celsius": 400, "log10_per_second": {"r²SCAN+rVV10": -8.3, "CCSD(T) on a cluster": -10.9, "HSE06-D3(BJ)": -8.4, "rev-vdW-DF2": -6.9, "RPBE": -7.1, "ωB97M-V on a cluster": -10.5}, "spread_in_decades": 4.0}, {"celsius": 600, "log10_per_second": {"r²SCAN+rVV10": -3.3, "CCSD(T) on a cluster": -5.3, "HSE06-D3(BJ)": -3.4, "rev-vdW-DF2": -2.2, "RPBE": -2.4, "ωB97M-V on a cluster": -5.1}, "spread_in_decades": 3.1}, {"celsius": 800, "log10_per_second": {"r²SCAN+rVV10": -0.2, "CCSD(T) on a cluster": -1.8, "HSE06-D3(BJ)": -0.2, "rev-vdW-DF2": 0.7, "RPBE": 0.5, "ωB97M-V on a cluster": -1.6}, "spread_in_decades": 2.5}, {"celsius": 1000, "log10_per_second": {"r²SCAN+rVV10": 1.9, "CCSD(T) on a cluster": 0.6, "HSE06-D3(BJ)": 1.9, "rev-vdW-DF2": 2.7, "RPBE": 2.6, "ωB97M-V on a cluster": 0.7}, "spread_in_decades": 2.1}]}]}, "notes": ["CCSD(T) on a cluster gave no energy for the path's end and the surface after the step. A closed shell or a doublet on the cluster can't stand for the slab's spin.", "ωB97M-V on a cluster gave no energy for the path's end and the surface after the step. A closed shell or a doublet on the cluster can't stand for the slab's spin."], "states": {"about": "All of these are r²SCAN+rVV10's, unless a key names another method. An atom's number is its place in the cell, and a bonded neighbour is any atom within about 1.3 times the sum of the covalent radii, which at a saddle can be a mere contact. Energies count from the surface before the step, with any arriving gas far away. An imaginary wavenumber is from DFT's curvature along a direction that the optimiser's model gave, so its size is a lower limit. Stiff vibrations are the harmonic ones above 1300 cm⁻¹, of the atoms around the reacting bonds alone. Bader's charges are left out where their basins were doubtful, and on a slab with covalent bonds between like atoms, where their signs can mislead. Löwdin's are on another scale, and are too positive by the electrons that their orbitals miss, as their mean shows. Atoms' moments are Hirshfeld's. A slab's gap and edges are those of the whole thin slab at its k-points, surface states and underside included, so they aren't the material's own. Those points omit Γ, so they can overstate even the slab's gap, and serve only to compare states. Where a molecule has no bound empty level, its LUMO is a state of its box. The dipole is the whole cell's, and is positive where its positive end is on top.", "in_order": [{"state": "the surface before the step", "is": "a minimum", "energy_eV": 0.0, "lengths_Å": {"C84–H83": 3.06, "Si5–C84": 1.9, "Si8–H83": 1.49}, "bonded_neighbours_Å": {"Si5": "C84 1.90, Si2 2.35, Si3 2.35, Si17 2.36", "Si8": "H83 1.49, Si10 2.34, Si11 2.35, Si20 2.35", "H83": "Si8 1.49", "C84": "H85 1.09, H87 1.09, H86 1.09, Si5 1.90"}, "loewdin_charges_e": {"Si5": 0.35, "Si8": 0.14, "H83": -0.06, "C84": -0.72, "mean of all atoms": 0.04}, "gap_eV": {"r²SCAN+rVV10": 2.06, "HSE06-D3(BJ)": 2.5}, "band_edges_from_the_vacuum_eV": {"r²SCAN+rVV10": {"highest_filled": -5.17, "lowest_empty": -3.1}, "HSE06-D3(BJ)": {"highest_filled": -5.4, "lowest_empty": -2.9}}, "dipole_e_Å": 0.09}, {"state": "the path's start", "is": "a minimum", "energy_eV": -0.04, "lengths_Å": {"C84–H83": 3.15, "Si5–C84": 1.89, "Si8–H83": 1.49}, "bonded_neighbours_Å": {"Si5": "C84 1.89, Si3 2.34, Si2 2.34, Si17 2.36", "Si8": "H83 1.49, Si10 2.34, Si11 2.35, Si20 2.35", "H83": "Si8 1.49", "C84": "H85 1.09, H87 1.09, H86 1.09, Si5 1.89"}, "loewdin_charges_e": {"Si5": 0.36, "Si8": 0.14, "H83": -0.06, "C84": -0.72, "mean of all atoms": 0.04}, "gap_eV": {"r²SCAN+rVV10": 2.06, "HSE06-D3(BJ)": 2.5}, "dipole_e_Å": 0.08}, {"state": "the saddle", "is": "a saddle", "energy_eV": 2.92, "lengths_Å": {"C84–H83": 1.28, "Si5–C84": 2.17, "Si8–H83": 2.14}, "angles_deg": {"Si5–C84–H83": 81, "Si8–H83–C84": 158}, "imaginary_wavenumber_per_cm": 1045, "bonded_neighbours_Å": {"Si5": "C84 2.17, Si17 2.33, Si2 2.34, Si3 2.37", "Si8": "Si20 2.33, Si11 2.36, Si10 2.38", "H83": "C84 1.28", "C84": "H87 1.09, H85 1.09, H86 1.12, H83 1.28, Si5 2.17"}, "loewdin_charges_e": {"Si5": 0.33, "Si8": -0.21, "H83": 0.19, "C84": -0.69, "mean of all atoms": 0.04}, "gap_eV": {"r²SCAN+rVV10": 1.66, "HSE06-D3(BJ)": 2.06}, "dipole_e_Å": 0.23}, {"state": "the path's end", "is": "a minimum", "energy_eV": 1.86, "lengths_Å": {"C84–H83": 1.09, "Si5–C84": 4.16, "Si8–H83": 5.37}, "bonded_neighbours_Å": {"Si5": "Si2 2.33, Si17 2.33, Si3 2.33", "Si8": "Si11 2.33, Si20 2.33, Si10 2.33", "H83": "C84 1.09", "C84": "H85 1.09, H87 1.09, H86 1.09, H83 1.09"}, "loewdin_charges_e": {"Si5": 0.02, "Si8": 0.02, "H83": 0.19, "C84": -0.64, "mean of all atoms": 0.04}, "moments_muB": {"cell": 0.0, "Si8": 0.57, "Si5": -0.55}, "gap_eV": {"r²SCAN+rVV10": 1.2, "HSE06-D3(BJ)": 1.53}, "dipole_e_Å": -0.01}, {"state": "the surface after the step", "is": "a minimum", "stiff_vibrations_per_cm": [2148, 2149, 2152, 2157], "bonded_neighbours_Å": {"Si5": "Si17 2.33, Si2 2.33, Si3 2.33", "Si8": "Si11 2.33, Si20 2.33, Si10 2.33"}, "loewdin_charges_e": {"Si5": 0.02, "Si8": 0.02, "mean of all atoms": 0.04}, "moments_muB": {"cell": 0.0, "Si8": -0.57, "Si5": 0.57}, "gap_eV": {"r²SCAN+rVV10": 1.2, "HSE06-D3(BJ)": 1.54}, "band_edges_from_the_vacuum_eV": {"r²SCAN+rVV10": {"highest_filled": -5.09, "lowest_empty": -3.89}, "HSE06-D3(BJ)": {"highest_filled": -5.27, "lowest_empty": -3.74}}, "dipole_e_Å": -0.02}, {"state": "the leaving gas", "is": "a molecule of CH₄", "lengths_Å": {"C84–H83": 1.09}, "bonded_neighbours_Å": {"H83": "C84 1.09", "C84": "H85 1.09, H87 1.09, H86 1.09, H83 1.09"}, "loewdin_charges_e": {"H83": 0.21, "C84": -0.65, "mean of all atoms": 0.04}, "homo_lumo_gap_eV": {"r²SCAN+rVV10": 9.74, "HSE06-D3(BJ)": 10.18}}]}, "structures": {"about": "Positions in Å of the reacting groups and the atoms that hold them, with the vacuum along +z. The slab is periodic in its plane, so two bonded atoms may be printed a cell apart. The minima and saddles are r²SCAN+rVV10's.", "the path's start": "Si2 3.85 1.35 14.86; Si3 7.69 1.34 14.86; Si5 5.77 2.69 14.94; Si8 3.83 6.83 14.87; Si10 1.91 8.17 14.86; Si11 5.76 8.16 14.88; Si17 5.77 4.07 13.02; Si20 3.85 5.43 12.98; H83 3.79 5.99 16.10; C84 5.78 3.60 16.59; H85 4.95 4.30 16.67; H86 5.69 2.86 17.39; H87 6.71 4.15 16.73", "the saddle": "Si2 3.79 1.38 14.85; Si3 7.63 1.44 14.88; Si5 5.67 2.77 14.75; Si8 3.94 6.50 15.05; Si10 2.07 7.97 14.93; Si11 5.71 8.04 14.88; Si17 5.74 4.16 12.88; Si20 3.83 5.50 12.95; H83 4.80 4.68 15.78; C84 5.41 3.90 16.58; H85 4.55 3.76 17.23; H86 6.00 2.97 16.77; H87 6.09 4.67 16.95", "the path's end": "Si2 3.84 1.38 14.89; Si3 7.69 1.38 14.89; Si5 5.76 2.69 14.82; Si8 3.85 6.82 14.83; Si10 1.93 8.13 14.89; Si11 5.77 8.14 14.89; Si17 5.77 4.08 12.96; Si20 3.84 5.43 12.96; H83 7.22 3.71 17.63; C84 7.63 3.21 18.50; H85 6.83 2.94 19.19; H86 8.15 2.30 18.19; H87 8.33 3.87 19.00"}, "run_times": ["relaxations with the learned potential PET-MAD and D3(BJ) (87 atoms): 22 s on 8 vCPUs (Intel Xeon).", "search for the step's paths with the learned potential PET-MAD and D3(BJ) (87 atoms): 798 s on 16 vCPUs (Intel Xeon).", "r²SCAN+rVV10 relaxation in our DFT code, with the learned potential PET-MAD choosing the steps, 6 runs (82 to 87 atoms): 37 to 144 s each on 16 vCPUs (AMD EPYC).", "r²SCAN+rVV10 single point in our DFT code, with a search for lower electronic states, 10 runs (82 to 87 atoms): 51 to 199 s each on 16 vCPUs (AMD EPYC, Intel Xeon).", "r²SCAN+rVV10 search for saddles and their ends in our DFT code, with the learned potential PET-MAD choosing the steps (87 atoms): 707 s on 16 vCPUs (AMD EPYC).", "r²SCAN+rVV10 relaxation of a molecule in our DFT code, with the learned potential PET-MAD choosing the steps (5 atoms): 20 s on 8 vCPUs (AMD EPYC).", "r²SCAN+rVV10 single point of a molecule in our DFT code, with a search for lower electronic states (5 atoms): 19 s on 8 vCPUs (AMD EPYC).", "rev-vdW-DF2 single point of a molecule in our DFT code, with a search for lower electronic states (5 atoms): 17 s on 8 vCPUs (Intel Xeon).", "RPBE single point of a molecule in our DFT code, with a search for lower electronic states (5 atoms): 11 s on 8 vCPUs (Intel Xeon).", "HSE06-D3(BJ) single point of a molecule in our DFT code, with a search for lower electronic states (5 atoms): 18 s on 8 vCPUs (Intel Xeon).", "rev-vdW-DF2 single point in our DFT code, with a search for lower electronic states (87 atoms): 45 s on 16 vCPUs (AMD EPYC).", "RPBE single point in our DFT code, with a search for lower electronic states (87 atoms): 38 s on 16 vCPUs (AMD EPYC).", "HSE06-D3(BJ) single point in our DFT code, with a search for lower electronic states (87 atoms): 14 s on one H200.", "rev-vdW-DF2 single points on 4 structures in our DFT code, with a search for lower electronic states (87 atoms): 322 s on 16 vCPUs (AMD EPYC).", "RPBE single points on 4 structures in our DFT code, with a search for lower electronic states (87 atoms): 152 s on 16 vCPUs (AMD EPYC).", "HSE06-D3(BJ) single points on 4 structures in our DFT code, with a search for lower electronic states (87 atoms): 49 s on one H200.", "r²SCAN+rVV10 force constants by finite differences in our DFT code, 5 runs (82 to 87 atoms): 549 to 1,983 s each on 16 vCPUs (AMD EPYC, Intel Xeon).", "r²SCAN+rVV10 force constants by finite differences in our DFT code (5 atoms): 85 s on 8 vCPUs (Intel Xeon).", "single points of a molecule or a capped cluster in HSE06-D3(BJ), ωB97M-V, r²SCAN+rVV10, in a triple-zeta basis, in our DFT code, 4 runs (5 to 29 atoms): 14 to 48 s each on 8 vCPUs (Intel Xeon).", "CCSD(T) of a molecule or a capped cluster in a triple-zeta basis, with MP2 in a quadruple-zeta one, in our DFT code, 3 runs (29 atoms): 284 to 302 s each on 32 vCPUs (Intel Xeon).", "CCSD(T) of a molecule or a capped cluster in a triple-zeta basis, with MP2 in a quadruple-zeta one, in our DFT code (5 atoms): 6 s on 8 vCPUs (Intel Xeon)."]}